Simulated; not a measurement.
{"material": "AlN with Be on 8.33% of the cation sites and Ti on 8.33% of the cation sites, stress-free", "wanted": "its permittivity, stiffness and piezoelectric constants", "series": ["AlN with 4 X on cation sites and 4 Ti on cation sites, in a cell of 48 formula units, stress-free: the element X changes", "AlN with n Be on cation sites and n Ti on cation sites, in a cell of 48 formula units, stress-free: the number n changes", "AlN with 4 Be on cation sites and 4 X on cation sites, in a cell of 48 formula units, stress-free: the element X changes"], "method": "Plane-wave PAW DFT in our DFT code, at 0 K, in a neutral periodic cell of 48 formula units, Al40Be4Ti4N48, with a smooth cutoff centred at 570 eV (510 in HSE06). Structures were searched with the learned potential PET-MAD, and relaxed on the forces of r²SCAN+rVV10. The cations are in one fixed quasi-random arrangement. The cell's a and c are relaxed, and it keeps its hexagonal shape. Values in r²SCAN, PBEsol, LDA and HSE06 are each relaxed again in that functional, on its own lattice. Gaps are between the last filled and the first empty level on four k-points that include Γ, after a search for lower electronic states. Optical permittivities and Born charges are by perturbation theory, on k-points that our DFT code refines. The ions' harmonic response, the stiffness and the Berry phases are by finite differences on the k-point (¼, ¼, ¼), and in HSE06 on those four points.", "definitions": "Permittivities are relative and at fixed strain, stiffnesses are at fixed field, and piezoelectric constants are the proper ones. All are those of one domain, with no part from moving walls, hopping defects or a change of phase. Axis 3 is c, from a cation to the anion that it bonds along c, and the tensors are averaged about it. d33f = e33/C33 and e31f = e31 − e33·C13/C33 are a clamped film's, kt² = e33²/(e33² + ε₀·ε33·C33), and the sound speed is the longitudinal one at open circuit. The effective polar frequency is that at which one vibration with all the Born charges' strength would give the ions' part of the permittivity. The shifts are means along axis 3, for a field or a strain along it, and linearity is tested only there. Coordinations are Hoppe's effective ones.", "known_errors": ["Mean errors of r²SCAN+rVV10 against measurements at room temperature, with marks that were set beforehand: undoped wurtzites' stiffness, 5% on 15 values (mark 10%); undoped wurtzites' piezoelectric constants, 17% on 6 values (mark 20%); undoped wurtzites' static permittivity, 8% on 5 values (mark 15%); AlScN's stiffness, 5% on 14 values (mark 10%) and 8% on 6 changes with doping (mark 50%); AlScN's piezoelectric constants e, 10% on 11 values (mark 20%) and 22% on 2 changes with doping (mark 50%); AlScN's piezoelectric constants d, 13% on 7 values (mark 30%); d33 in wurtzite alloys other than AlScN, 57% on 4 values (mark 30%), which misses; their gain in d33, 37% on 6 changes with doping (mark 50%); AlN alloys' coupling, 36% on 7 values (mark 30%) and 65% on 2 changes with doping (mark 50%), which misses; AlN alloys' sound speed, 6% on 5 values (mark 7%) and 20% on 3 changes with doping (mark 50%); AlN alloys' static permittivity, 19% on 8 values (mark 20%); wurtzites' optical permittivity, 12% on 11 values (mark 10%) and 37% on 5 changes with doping (mark 50%), which misses.", "For AlN and its alloys alone, the sizes were off by these amounts: static permittivity −35 to +15% (9 values); constants e −13 to +24% (14 values); constants d −22 to +28% (9 values); coupling −4 to +94% (7 values); stiffness −16 to +14% (19 values); optical permittivity −6 to −3% (3 values).", "Most alloys' measured values are films' or resonators', and laboratories differ by up to about half, so that error may not all be the method's. Strained films, GaN's piezoelectric constants and hosts other than AlN, GaN and ZnO weren't checked against measurements.", "Against denser k-meshes, in three alloys, the semilocal permittivities, stiffnesses and e33 moved by 0.2% at most, and the shears' e by under 2%.", "In 8 polar cells VASP, along our DFT code's patterns of shifts, differed on average by 12.6% in the ions' part of ε33, 1.2% in e33 and 0.3% in C33.", "In 12 nitride alloys, the standard deviation between two or three quasi-random arrangements was 0 to 8% in e33, 1 to 12% in d33f and 0 to 5% in ε33."], "phases": {"wurtzite": {"static_permittivity_33": {"r²SCAN+rVV10": 11.51, "r²SCAN": 11.53, "PBEsol": 12.29, "LDA": 12.0, "HSE06": 11.42}, "static_permittivity_11": {"r²SCAN+rVV10": 8.86, "r²SCAN": 8.9, "PBEsol": 9.4, "LDA": 9.18, "HSE06": 8.8}, "optical_permittivity_33": {"r²SCAN+rVV10": 4.97, "r²SCAN": 4.95, "PBEsol": 5.45, "LDA": 5.37, "HSE06": 4.77}, "optical_permittivity_11": {"r²SCAN+rVV10": 4.61, "r²SCAN": 4.6, "PBEsol": 5.02, "LDA": 4.94, "HSE06": 4.47}, "e33_C_per_m2": {"r²SCAN+rVV10": 1.76, "r²SCAN": 1.69, "PBEsol": 1.87, "LDA": 1.97, "HSE06": 1.77}, "e31_C_per_m2": {"r²SCAN+rVV10": -0.52, "r²SCAN": -0.49, "PBEsol": -0.58, "LDA": -0.61, "HSE06": -0.51}, "e15_C_per_m2": {"r²SCAN+rVV10": -0.21, "r²SCAN": -0.19, "PBEsol": -0.25, "LDA": -0.27, "HSE06": -0.21}, "d33_pm_per_V": {"r²SCAN+rVV10": 7.2, "r²SCAN": 6.8, "PBEsol": 8.7, "LDA": 8.8, "HSE06": 7.3}, "d31_pm_per_V": {"r²SCAN+rVV10": -2.6, "r²SCAN": -2.5, "PBEsol": -3.2, "LDA": -3.3, "HSE06": -2.6}, "d15_pm_per_V": {"r²SCAN+rVV10": -1.9, "r²SCAN": -1.7, "PBEsol": -2.4, "LDA": -2.5, "HSE06": -1.8}, "d33f_pm_per_V": {"r²SCAN+rVV10": 5.33, "r²SCAN": 5.12, "PBEsol": 6.19, "LDA": 6.25, "HSE06": 5.39}, "e31f_C_per_m2": {"r²SCAN+rVV10": -1.15, "r²SCAN": -1.08, "PBEsol": -1.3, "LDA": -1.39, "HSE06": -1.15}, "thickness_coupling_kt2_percent": {"r²SCAN+rVV10": 8.4, "r²SCAN": 7.8, "PBEsol": 9.6, "LDA": 10.4, "HSE06": 8.6}, "C33_GPa": {"r²SCAN+rVV10": 330, "r²SCAN": 331, "PBEsol": 303, "LDA": 315, "HSE06": 328}, "C11_GPa": {"r²SCAN+rVV10": 382, "r²SCAN": 380, "PBEsol": 355, "LDA": 372, "HSE06": 382}, "C12_GPa": {"r²SCAN+rVV10": 141, "r²SCAN": 139, "PBEsol": 138, "LDA": 146, "HSE06": 142}, "C13_GPa": {"r²SCAN+rVV10": 117, "r²SCAN": 115, "PBEsol": 117, "LDA": 124, "HSE06": 119}, "C44_GPa": {"r²SCAN+rVV10": 115, "r²SCAN": 116, "PBEsol": 105, "LDA": 109, "HSE06": 116}, "sound_speed_along_c_km_per_s": {"r²SCAN+rVV10": 10.41, "r²SCAN": 10.41, "PBEsol": 10.07, "LDA": 10.19, "HSE06": 10.38}, "gap_eV": {"r²SCAN+rVV10": 2.4, "r²SCAN": 2.4, "PBEsol": 2.08, "LDA": 2.07, "HSE06": 3.38}, "lattice_constants_A": {"r²SCAN+rVV10": [3.107, 4.929], "r²SCAN": [3.111, 4.937], "PBEsol": [3.115, 4.933], "LDA": [3.09, 4.892], "HSE06": [3.108, 4.923]}, "what_explains_them_in_r²SCAN+rVV10": {"c_over_a": 1.586, "mean_u": 0.3839, "least_and_most_buckling_of_a_column_A": [0.54, 0.63], "volume_per_cation_site_A3": 20.61, "density_g_per_cm3": 3.322, "by_element": {"Al": {"coordination": 4.0, "bond_A": 1.886, "bader_charge_e": 2.5, "born_charge_11_33_e": [2.58, 2.76], "shift_against_N_pm_per_MV_per_cm": 0.24, "shift_against_N_pm_per_percent_of_strain": 1.02}, "Be": {"coordination": 3.9, "bond_A": 1.827, "bader_charge_e": 1.73, "born_charge_11_33_e": [1.81, 2.01], "shift_against_N_pm_per_MV_per_cm": 0.32, "shift_against_N_pm_per_percent_of_strain": 0.06}, "Ti": {"coordination": 4.0, "bond_A": 1.913, "bader_charge_e": 2.04, "born_charge_11_33_e": [3.4, 3.93], "shift_against_N_pm_per_MV_per_cm": 0.34, "shift_against_N_pm_per_percent_of_strain": 1.82}, "N": {"coordination": 4.0, "bond_A": 1.885, "bader_charge_e": -2.4, "born_charge_11_33_e": [-2.58, -2.79]}}, "effective_polar_frequency_11_33_per_cm": [647, 564], "ions'_part_of_the_permittivity_33": {"linear": 6.54, "between fields of ±1 MV/cm": 6.53}, "with_the_ions_clamped": {"e33_C_per_m2": -0.52, "C33_GPa": 452}, "ions'_part_of_e33_C_per_m2": {"linear": 2.28, "between strains of ±0.5%": 2.28}}}}, "changes": {"from": "AlN, stress-free", "the wurtzite phase's static permittivity along c": {"r²SCAN+rVV10": 2.36, "r²SCAN": 2.36, "PBEsol": 2.5, "LDA": 2.47, "HSE06": 2.27, "methods_agree_on_the_sign": "yes"}, "the wurtzite phase's e33, in C/m²": {"r²SCAN+rVV10": 0.25, "r²SCAN": 0.23, "PBEsol": 0.28, "LDA": 0.33, "HSE06": 0.24, "methods_agree_on_the_sign": "yes"}, "the wurtzite phase's d33 with its plane clamped, in pm/V": {"r²SCAN+rVV10": 1.41, "r²SCAN": 1.31, "PBEsol": 1.71, "LDA": 1.82, "HSE06": 1.37, "methods_agree_on_the_sign": "yes"}, "the wurtzite phase's thickness coupling kt², in %": {"r²SCAN+rVV10": 1.6, "r²SCAN": 1.4, "PBEsol": 2.0, "LDA": 2.5, "HSE06": 1.5, "methods_agree_on_the_sign": "yes"}, "the wurtzite phase's C33, in GPa": {"r²SCAN+rVV10": -54, "r²SCAN": -53, "PBEsol": -51, "LDA": -56, "HSE06": -53, "methods_agree_on_the_sign": "yes"}}, "r²SCAN+rVV10_structure_of_the_wurtzite_phase": {"cell_A": [[9.322, 0.0, 0.0], [0.0, 10.765, 0.0], [0.0, 0.0, 9.859]], "fractional_positions": {"Al": "0.9981 0.9988 0.9984; 0.1682 0.2483 0.9989; 0.0036 0.1632 0.2516; 0.1683 0.4123 0.2501; 0.0025 0.9986 0.5020; 0.1693 0.2427 0.5029; 0.0009 0.1650 0.7509; 0.1682 0.4160 0.7507; 0.0013 0.5008 0.9956; 0.1676 0.7523 0.9898; 0.0014 0.6695 0.2535; 0.1690 0.9220 0.2559; 0.0003 0.5014 0.5048; 0.1674 0.7567 0.5075; 0.0024 0.6679 0.7501; 0.1719 0.9173 0.7467; 0.3370 0.0007 0.9972; 0.5011 0.2467 0.9946; 0.3339 0.1637 0.2546; 0.4965 0.4093 0.2485; 0.4992 0.2440 0.5065; 0.3361 0.1666 0.7472; 0.3367 0.4997 0.9854; 0.4997 0.7563 0.9860; 0.4993 0.9263 0.2526; 0.4962 0.7594 0.5080; 0.4981 0.9195 0.7501; 0.8310 0.2435 0.9953; 0.6629 0.1617 0.2472; 0.6632 0.0000 0.5000; 0.8325 0.2450 0.5032; 0.6636 0.1654 0.7545; 0.8305 0.4148 0.7522; 0.6624 0.4975 0.9877; 0.8321 0.7547 0.9945; 0.8314 0.9225 0.2481; 0.6644 0.4976 0.5091; 0.8348 0.7536 0.5040; 0.6606 0.6647 0.7502; 0.8297 0.9190 0.7547", "Be": "0.3342 0.0012 0.5064; 0.5053 0.4108 0.7550; 0.3343 0.6722 0.7540; 0.6652 0.0001 0.0019", "Ti": "0.3314 0.6676 0.2401; 0.3359 0.5000 0.5097; 0.8341 0.4139 0.2454; 0.6663 0.6691 0.2469", "N": "0.0013 0.9995 0.1918; 0.1669 0.2490 0.1925; 0.9995 0.1662 0.4421; 0.1650 0.4149 0.4430; 0.9993 0.9987 0.6930; 0.1660 0.2504 0.6926; 0.0010 0.1664 0.9427; 0.1663 0.4164 0.9423; 0.0042 0.5021 0.1922; 0.1631 0.7533 0.1888; 0.0012 0.6673 0.4437; 0.1708 0.9192 0.4451; 0.9985 0.4992 0.6942; 0.1724 0.7469 0.6963; 0.9986 0.6671 0.9429; 0.1672 0.9184 0.9402; 0.3322 0.0007 0.1892; 0.4989 0.2477 0.1897; 0.3343 0.1628 0.4443; 0.5031 0.4140 0.4398; 0.3343 0.0019 0.6866; 0.5015 0.2554 0.6954; 0.3324 0.1669 0.9401; 0.5001 0.4136 0.9364; 0.3331 0.4962 0.1884; 0.5002 0.7561 0.1873; 0.3333 0.6705 0.4366; 0.4954 0.9199 0.4423; 0.3363 0.5023 0.6958; 0.4940 0.7484 0.6964; 0.3340 0.6676 0.9422; 0.5054 0.9217 0.9418; 0.6661 0.9993 0.1875; 0.8346 0.2463 0.1916; 0.6670 0.1671 0.4395; 0.8331 0.4166 0.4408; 0.6664 0.0007 0.6894; 0.8334 0.2491 0.6936; 0.6667 0.1606 0.9450; 0.8339 0.4148 0.9469; 0.6613 0.4978 0.1880; 0.8360 0.7511 0.1916; 0.6647 0.6664 0.4420; 0.8332 0.9169 0.4403; 0.6630 0.4967 0.6969; 0.8312 0.7492 0.6940; 0.6666 0.6662 0.9449; 0.8287 0.9196 0.9452"}}, "run_times": ["one phase's search with PET-MAD, and its r²SCAN+rVV10 relaxations in our DFT code, 2 runs (96 atoms): 82 to 123 s each on 8 vCPUs (AMD EPYC).", "r²SCAN+rVV10 relaxations and responses to fields and strains, for 1 phase, in our DFT code (96 atoms): 1,467 s on 16 vCPUs (Intel Xeon).", "the phases relaxed again in r²SCAN, in our DFT code, with steps from PET-MAD (96 atoms): 105 s on 8 vCPUs (Intel Xeon).", "r²SCAN relaxations and responses to fields and strains, for 1 phase, in our DFT code (96 atoms): 1,426 s on 16 vCPUs (Intel Xeon).", "the phases relaxed again in PBEsol, in our DFT code, with steps from PET-MAD (96 atoms): 61 s on 8 vCPUs (AMD EPYC).", "PBEsol relaxations and responses to fields and strains, for 1 phase, in our DFT code (96 atoms): 283 s on 16 vCPUs (AMD EPYC).", "the phases relaxed again in LDA, in our DFT code, with steps from PET-MAD (96 atoms): 43 s on 8 vCPUs (AMD EPYC).", "LDA relaxations and responses to fields and strains, for 1 phase, in our DFT code (96 atoms): 450 s on 16 vCPUs (AMD EPYC).", "HSE06 relaxations and responses to fields and strains, for 1 phase, in our DFT code (96 atoms): 124 s on one H100."]}